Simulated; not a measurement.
{"material": "amorphous Si₁₈Te₈₂", "nominal_atomic_percent": {"Si": 18.0, "Te": 82.0}, "how_its_cells_were_made": "A learned potential (a NEP) cooled 6 melts of about 100 atoms (starting temperature 1200 K) at 0.7 K/ps, under 0.3 GPa, and another, PET-MAD, annealed them. VASP, in r²SCAN+rVV10 without spin, then relaxed each glass's atoms and volume at 0 K. The melts were cooled under a load, which was chosen to bring six trial glasses near their measured densities. So fast a quench leaves more disorder than a real glass has, and the composition may really crystallise or unmix.", "cell": "Number 4 of 6. One cell's values scatter about the glass's.", "atoms_in_the_cell": {"Si": 18, "Te": 82}, "structure": {"method": "A learned potential's quench, last relaxed in r²SCAN+rVV10 by our DFT code.", "cubic_cell_side_angstrom": 15.301, "positions_angstrom": {"Si": [[3.93, 11.96, 8.64], [8.14, 14.9, 4.54], [5.26, 1.78, 4.12], [1.74, 14.58, 1.63], [4.97, 14.79, 3.76], [9.31, 14.23, 12.18], [10.27, 8.08, 2.57], [12.99, 3.53, 1.83], [11.15, 0.33, 12.62], [10.42, 2.63, 14.65], [4.41, 0.89, 10.79], [5.07, 9.57, 0.76], [6.82, 8.76, 3.45], [12.89, 3.07, 5.01], [12.24, 9.5, 0.28], [1.32, 2.52, 12.44], [9.88, 9.32, 10.39], [11.67, 5.56, 7.83]], "Te": [[2.12, 10.36, 3.83], [2.75, 14.01, 7.66], [3.78, 9.21, 12.71], [1.93, 12.34, 0.42], [2.46, 2.39, 10.17], [15.01, 2.61, 0.62], [10.93, 12.44, 6.09], [11.32, 7.67, 6.45], [5.78, 12.52, 10.21], [3.87, 2.86, 5.95], [6.24, 13.57, 5.55], [14.23, 3.37, 12.27], [9.7, 12.13, 13.57], [2.52, 4.29, 3.92], [4.72, 5.19, 11.18], [14.08, 2.95, 9.55], [2.66, 5.94, 7.98], [3.15, 0.78, 0.14], [13.98, 14.82, 6.47], [7.51, 2.65, 9.0], [10.07, 15.05, 6.12], [2.91, 8.29, 0.41], [13.13, 8.06, 13.7], [7.14, 14.8, 13.33], [15.17, 11.04, 1.72], [9.1, 13.96, 9.69], [9.09, 9.63, 4.18], [8.28, 10.26, 12.12], [13.8, 9.7, 9.3], [11.85, 12.48, 3.52], [5.82, 7.07, 5.04], [5.98, 1.91, 12.51], [8.68, 13.89, 2.3], [8.63, 5.62, 13.23], [1.8, 9.85, 6.52], [13.08, 14.74, 11.26], [6.07, 7.2, 12.6], [13.97, 5.6, 8.84], [11.58, 0.42, 15.11], [4.76, 10.19, 7.07], [13.54, 5.14, 3.72], [11.38, 0.3, 9.29], [0.33, 12.96, 8.6], [2.52, 14.33, 4.02], [5.98, 4.9, 8.7], [7.52, 10.94, 7.85], [1.64, 8.18, 9.25], [0.06, 9.47, 12.88], [11.54, 4.79, 0.16], [6.92, 4.46, 15.02], [9.45, 5.66, 2.97], [1.22, 7.05, 12.14], [14.52, 13.04, 4.29], [8.27, 2.23, 0.6], [7.72, 2.09, 4.56], [1.23, 0.14, 13.32], [5.33, 11.1, 14.08], [0.56, 5.65, 14.69], [6.0, 14.39, 1.46], [5.53, 0.79, 8.47], [8.33, 5.94, 5.5], [3.71, 13.9, 11.66], [11.12, 7.22, 11.22], [15.03, 2.03, 5.91], [11.02, 3.41, 6.67], [2.71, 4.12, 13.93], [1.98, 11.2, 10.14], [13.74, 9.02, 6.6], [0.88, 5.52, 5.91], [11.46, 11.16, 9.65], [12.99, 11.87, 15.27], [12.8, 8.48, 2.54], [5.52, 10.85, 2.88], [9.74, 5.51, 9.5], [4.59, 2.88, 1.99], [9.79, 8.84, 0.17], [2.63, 7.71, 3.18], [10.32, 2.66, 12.13], [8.16, 8.41, 8.77], [14.73, 0.17, 2.11], [11.72, 1.76, 3.18], [6.76, 7.7, 1.14]]}}, "density": {"method": "The volume that VASP's r²SCAN+rVV10 gave after the learned potential's quench.", "known_error": "It was about 4% under the measured density in 32 chalcogenide glasses and films.", "g_per_cm3": 5.08}, "thermal_conductivity": {"method": "Calculated by the harmonic theory of Allen and Feldman, in r²SCAN+rVV10 without spin, by our plane-wave PAW DFT code. That relaxed the cell's atoms again at its volume, to 0.003 eV/Å, and found its force constants by perturbation theory, at 300 eV and Γ. They were interpolated to 4×4×4 wavevectors. The long-ranged forces of the Born charges are left out in this cell, where the filled and empty levels at that k-point, which may be a defect's, lie within 0.5 eV, and the levels there are smeared by 0.05 eV. A mode's diffusivity sums its couplings to the others by the heat flux, and we gave that sum's delta function a Gaussian's standard deviation of 0.28 meV, which is four spacings of the lower half of the modes. The modes have Bose–Einstein statistics, and the structure is frozen at every temperature. Anharmonicity, the long free paths of sound waves, any electrons' heat and a film's interfaces are left out.", "known_error": "It usually reads low, and it failed its check on changes. For about 35 chalcogenide glasses and films at room temperature, it gave a median of about 0.75 of the measured value, and 0.6 to 1.15 for eight in ten. Most bulk selenides read about 0.7, as did Ge₂Sb₂Te₅, the best-measured film, while one laboratory's films and two Te-rich glasses mostly read high. It followed the changes among bulk Ge–Ga–Se glasses, but among like tellurides it did worse than assuming none. Other temperatures are unchecked, and many such glasses soften or crystallise below 600 K.", "cautions": ["Some of these results are doubtful; see the notes after them."], "at_300_k_w_per_m_k": 0.128, "along_x_y_and_z_at_300_k_w_per_m_k": [0.13, 0.107, 0.148], "by_temperature_w_per_m_k": {"100 K": 0.122, "150 K": 0.126, "200 K": 0.127, "250 K": 0.128, "300 K": 0.128, "400 K": 0.129, "500 K": 0.129, "600 K": 0.129}, "notes_on_the_results": {"cautions": ["In this cell, some interpolated modes away from Γ are imaginary, and are left out.", "In this cell, halving or doubling the Gaussian changes the value at 300 K by 23%.", "In this cell, halving or doubling the Gaussian changes the value at 100 K by 24%."]}}, "run_times": ["r²SCAN+rVV10 relaxation, perturbation theory and Allen–Feldman sums in our DFT code (100 atoms): 3,186 s on 16 vCPUs (AMD EPYC)."]}